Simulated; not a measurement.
{"formula": "LaAl11", "space_group": "I4_1/amd", "property": "orbital make-up of the electronic states", "method": {"name": "r²SCAN, with Löwdin's projections of the states", "program": "our DFT code", "known_error": "In our tests on 61 crystals, our DFT code and VASP agreed within 0.05 eV on a centre and 1 point on a share nine times in ten, but another choice of orbitals often changes a share by 10 to 60% of itself, and typically moves a centre by 0.1 eV, or by 0.3 for an early metal's d and 0.7 for a metal's p."}, "notes": ["Our DFT code projects the states on free atoms' orbitals, made orthogonal by Löwdin's method, and our own script averages over energy, so counts and shares are approximate.", "A shell's centre is the mean energy of the middle 80% of its filled states, over all its element's atoms, and its marks are the means around their 10% and 90% points. Its count includes its share of the bonds, so a formally empty shell has one too.", "Energies are from the Fermi level, and states are counted down to −12 eV, or −17 for La 5d and Al 3p. A shell may have gaps between its marks, so its centre is a mean and needn't be a level. Weight in a distant band can pull a mark far out, and the centre too.", "Densities of states are of both spins, and are converged to about 5%, except beside narrow peaks and in dips. Those at the Fermi level are averaged over about 0.1 eV, so beside a steep edge they take in its tail.", "The rest of the states lies in shells that aren't named, such as most elements' outer s, or in no orbital, as between the atoms. Most metals' empty p shells aren't projected on, so their neighbours' counts and shares take in part of that weight.", "The d shell of La is wide enough to take in part of the neighbours' states, so its weight in the filled states and at the Fermi level can be too high.", "The f shell of La is empty in the free atom, so its count is mixed in from other states, and its weight in the filled states and at the Fermi level depends much on the projection."], "structure": {"origin_choice": 2, "cell": {"a": 10.958, "c": 7.231}, "sites": [["La", "4a", 0, 0.75, 0.125], ["Al", "4b", 0, 0.25, 0.375], ["Al", "8d", 0, 0, 0.5], ["Al", "32i", 0.1228, 0.0432, 0.181]], "relaxed_in": "r²SCAN", "starting_structure": "a calculated one from the Alexandria database"}, "values": {"filled_shells": {"La 5d": {"electrons_per_atom": 2.2, "centre_eV": -2.46, "lower_mark_eV": -6.4, "upper_mark_eV": -0.3}, "La 4f": {"electrons_per_atom": 0.2, "centre_eV": -1.22, "lower_mark_eV": -3.8, "upper_mark_eV": -0.1}, "Al 3p": {"electrons_per_atom": 2.1, "centre_eV": -4.15, "lower_mark_eV": -8.5, "upper_mark_eV": -0.8}}, "states_at_the_fermi_level_per_eV_per_atom": 0.46, "mean_states_per_eV_per_atom_in_ranges_from_the_fermi_level": {"−1.5 to 0 eV": 0.42, "−0.3 to 0 eV": 0.44, "0 to 0.3 eV": 0.44, "0 to 1.5 eV": 0.47}, "shares_at_the_fermi_level_percent": {"Al 3p": 52, "La 5d": 13, "La 4f": 3, "the rest": 32}, "states_at_the_fermi_level_per_eV_per_atom_of_its_element": {"La 5d": 0.72, "La 4f": 0.17, "Al 3p": 0.26}}, "ground_state": {"method": "r²SCAN", "program": "our DFT code", "energy_above_hull_meV_per_atom": 36, "magnetic_order": "none"}, "notes_on_the_results": {"notes": ["Within 1.5 eV of the Fermi level the density of states, per eV and atom and averaged over about 0.1 eV, is highest (0.57) at the upper end of that range. Within 1.5 eV of the Fermi level it is lowest (0.33) at the lower end of that range."]}, "run_times": {"this_property": ["Our DFT code, r²SCAN single point with density of states (24 atoms, 6×6×6 k-mesh, 11×11×11 k-mesh for the density of states): 36 s on 16 vCPUs (AMD EPYC)."]}}